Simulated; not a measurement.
{"formula": "Y2MgZn4Ga3", "space_group": "P-4m2", "property": "relaxed structure and formation energy", "method": {"name": "r²SCAN", "program": "dft", "known_error": "On alloys and other crystals with few anions or none in our tests, it missed measured formation enthalpies by 0.05 eV per atom and volumes by 1.5% on average. Its competing phases and elements may have used any of our builds. Put on one zero, their energies agreed within 0.13 meV per atom in nine of ten, but about one magnetic run in fifty ended in another state."}, "notes": ["A learned potential took the relaxation's first steps, and DFT finished it. No distortion of lower symmetry was looked for, except any that an order of spins or orbitals brings, so the crystal may be unstable against one.", "The hull is built from a list of measured and predicted phases of these elements, in the same method. Most of those were relaxed by a learned potential and then loosely by DFT, which in a few left the potential's cell as it was.", "In our tests the cohesive energies of 22 transition metals missed by 0.4 eV per atom on average, and a compound carries its elements' errors in proportion.", "The states at the Fermi level are averaged over about 0.1 eV.", "A label such as Zn1 counts that element's sites, in the structure's order.", "Our list of phases has no other structure of this formula, so none was compared."], "values": {"formation_energy_eV_per_atom": -0.466, "energy_above_hull_meV_per_atom": 37, "cohesive_energy_eV_per_atom": 2.9, "band_gap_eV": 0.0, "states_at_fermi_level_per_eV_per_atom": 0.29, "unenhanced_sommerfeld_coefficient_mJ_per_K2_per_mol_of_atoms": 0.68, "density_g_per_cm3": 6.04, "volume_Å3_per_atom": 18.5, "magnetic_order": "none", "dimensions_of_bonding": 3, "is_polar": false, "nearest_neighbours_Å": {"Zn–Ga": 2.39, "Mg–Zn": 2.6, "Y–Ga": 3.12}, "neighbours": {"Y": "6 Ga (4 at 3.12 and 2 at 3.52 Å), 8 Zn (4 at 3.17 and 4 at 3.32 Å) and 2 Mg at 3.52 Å", "Mg": "4 Zn at 2.60 Å, 4 Ga at 2.91 Å and 4 Y at 3.52 Å [distorted cuboctahedron]", "Zn1 and Zn2": "4 Ga at 2.54 Å, 4 Zn at 2.91 Å and 4 Y at 3.32 Å [distorted cuboctahedron]", "Zn3": "3 Ga (1 at 2.39 and 2 at 2.60 Å), 2 Mg at 2.60 Å and 4 Y at 3.17 Å", "Ga1": "4 Zn at 2.60 Å, 4 Mg at 2.91 Å and 4 Y at 3.52 Å [distorted cuboctahedron]", "Ga2": "5 Zn (1 at 2.39 and 4 at 2.54 Å) and 4 Y at 3.12 Å"}, "lowest_mixture_of_other_formulas": [{"formula": "Y3Zn4Ga4", "space_group": "Immm", "share_of_atoms": 0.55, "formation_energy_eV_per_atom": -0.614, "structure_is_by_analogy": true}, {"formula": "MgZn2", "space_group": "P6_3/mmc", "share_of_atoms": 0.3, "formation_energy_eV_per_atom": -0.165, "structure_is_from": "the Materials Project"}, {"formula": "YGa2", "space_group": "P6/mmm", "share_of_atoms": 0.15, "formation_energy_eV_per_atom": -0.773, "structure_is_from": "the Materials Project"}], "energy_above_that_mixture_meV_per_atom": 37}, "structure": {"cell": {"a": 4.115, "c": 10.928}, "sites": [["Y", "2g", 0, 0.5, 0.2614], ["Mg", "1a", 0, 0, 0], ["Zn", "1c", 0.5, 0.5, 0.5], ["Zn", "1d", 0, 0, 0.5], ["Zn", "2g", 0, 0.5, 0.8544], ["Ga", "1b", 0.5, 0.5, 0], ["Ga", "2g", 0, 0.5, 0.6358]], "relaxed_in": "r²SCAN", "before_relaxation": {"source": "a calculated one from the Alexandria database", "space_group": "P-4m2", "cell": {"a": 4.173, "c": 10.928}, "sites": [["Y", "2g", 0, 0.5, 0.2637], ["Mg", "1a", 0, 0, 0], ["Zn", "1c", 0.5, 0.5, 0.5], ["Zn", "1d", 0, 0, 0.5], ["Zn", "2g", 0, 0.5, 0.855], ["Ga", "1b", 0.5, 0.5, 0], ["Ga", "2g", 0, 0.5, 0.6351]]}}, "notes_on_the_results": {"notes": ["The formation energy is relative to hcp Y (ferromagnetic in r²SCAN, unlike the real metal; the moments lower that metal by about 40 meV per Y atom), hcp Mg, hcp Zn and α-Ga.", "No lower state came from starting with parallel or opposed spins."]}, "run_times": {"relaxation_and_ground_state": ["The learned potential PET-MAD, first guess at the structure, which DFT may not use (10 atoms): 10 s on 4 vCPUs (AMD EPYC).", "r²SCAN single point, 8 runs (10 atoms): from 12 s (196 k-points, light settings) to 34 s (196 k-points, spin-polarised, light settings) on 4 vCPUs (AMD EPYC), summing to 2.7 min.", "r²SCAN single point, 4 runs (20 atoms, spin-polarised, light settings): from 12 s (98 k-points) to 16 s (108 k-points) on 16 vCPUs (AMD EPYC), summing to 55 s.", "r²SCAN relaxation (10 atoms, 196 k-points, 4 steps): 21 s on 4 vCPUs (AMD EPYC).", "r²SCAN single point with band energies (10 atoms, 256 k-points, bands at 126 k-points): 9 s on 16 vCPUs (AMD EPYC).", "Together these used 30 vCPU-minutes."]}}